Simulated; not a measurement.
{"formula": "PbBi2Te4", "space_group": "R-3m", "property": "orbital make-up of the electronic states", "method": {"name": "r²SCAN+rVV10, with Löwdin's projections of the states", "program": "our DFT code", "known_error": "In our tests on 61 crystals, our DFT code and VASP agreed within 0.05 eV on a centre and 1 point on a share nine times in ten, but another choice of orbitals often changes a share by 10 to 60% of itself, and typically moves a centre by 0.1 eV, or by 0.3 for an early metal's d and 0.7 for a metal's p."}, "notes": ["Our DFT code projects the states on free atoms' orbitals, made orthogonal by Löwdin's method, and our own script averages over energy, so counts and shares are approximate.", "A shell's centre is the mean energy of the middle 80% of its filled states, over all its element's atoms, and its marks are the means around their 10% and 90% points. Its count includes its share of the bonds, so a formally empty shell has one too.", "Energies are from the valence-band top, and states are counted down to −17 eV. A shell may have gaps between its marks, so its centre is a mean and needn't be a level. Weight in a distant band can pull a mark far out, and the centre too.", "The shares of the highest filled and the lowest empty state are means over any states that are degenerate with them. Those within 0.3 eV can differ, since a flatter band nearby can outweigh that state.", "The rest of the states lies in shells that aren't named, such as most elements' outer s, or in no orbital, as between the atoms.", "These states are calculated without spin–orbit coupling, which would split Bi 6p, Pb 6p and Te 5p, and could mix or swap the make-up of the band edges.", "The remaining notes are on the crystal's structure and ground state.", "The ground state's two gaps alone don't show whether spin–orbit coupling has inverted the bands.", "Without spin–orbit coupling, the gap in r²SCAN+rVV10 of a compound of Pb, Bi or Po can be far wider than the real one, as it is in PbTe and Bi₂Te₃.", "With spin–orbit coupling a gap in r²SCAN+rVV10 is usually too narrow, unless the bands are inverted, so it needn't be nearer the real one than the gap without."], "caution": "The crystal's structure or ground state is in some doubt; see the notes after the results.", "values": {"filled_shells": {"Pb 6s": {"electrons_per_atom": 1.9, "centre_eV": -7.75, "lower_mark_eV": -10.5, "upper_mark_eV": -2.2}, "Pb 6p": {"electrons_per_atom": 1.8, "centre_eV": null, "lower_mark_eV": null, "upper_mark_eV": -1.4}, "Bi 6s": {"electrons_per_atom": 2.0, "centre_eV": -10.89, "lower_mark_eV": -12.9, "upper_mark_eV": -4.9}, "Bi 6p": {"electrons_per_atom": 2.6, "centre_eV": null, "lower_mark_eV": null, "upper_mark_eV": -1.7}, "Te 5s": {"electrons_per_atom": 1.8, "centre_eV": -10.8, "lower_mark_eV": -12.4, "upper_mark_eV": -7.5}, "Te 5p": {"electrons_per_atom": 4.4, "centre_eV": -2.28, "lower_mark_eV": -5.0, "upper_mark_eV": -0.7}}, "shares_within_0.3_eV_of_the_valence_band_top_percent": {"Te 5p": 78, "Bi 6p": 7, "Bi 6s": 6, "Pb 6s": 3, "Te 5s": 2, "Pb 6p": 2, "the rest": 2}, "shares_within_0.3_eV_of_the_conduction_band_bottom_percent": {"Bi 6p": 52, "Pb 6p": 18, "Te 5p": 15, "Te 5s": 12, "the rest": 4}, "shares_of_the_highest_filled_state_percent": {"Te 5p": 82, "Bi 6s": 9, "Pb 6s": 2, "Bi 6p": 2, "Te 5s": 1, "the rest": 3}, "shares_of_the_lowest_empty_state_percent": {"Bi 6p": 51, "Te 5s": 21, "Pb 6p": 19, "Te 5p": 5, "the rest": 4}}, "structure": {"cell": {"a": 4.445, "c": 42.489}, "sites": [["Pb", "3a", 0, 0, 0], ["Bi", "6c", 0, 0, 0.4267], ["Te", "6c", 0, 0, 0.1329], ["Te", "6c", 0, 0, 0.2876]], "relaxed_in": "r²SCAN+rVV10", "starting_structure": "a calculated one from the Materials Project"}, "ground_state": {"method": "r²SCAN+rVV10", "program": "our DFT code", "energy_above_hull_meV_per_atom": 0, "magnetic_order": "none"}, "notes_on_the_results": {"notes": ["Part of Pb 6p lies far down, among the s bands, which pull its lower mark down to −10.7 eV, and can pull its centre too, which comes out at −3.56 eV, so neither is given as a value.", "Part of Bi 6p lies far down, among the s bands, which pull its lower mark down to −8.9 eV, and can pull its centre too, which comes out at −3.57 eV, so neither is given as a value.", "The remaining notes are on the crystal's structure and ground state.", "Learned potentials relaxed some other structures of this formula and put them higher, and DFT didn't calculate them, so one may still be lower."]}, "run_times": {"this_property": ["Our DFT code, r²SCAN+rVV10 single point with density of states (7 atoms, 7×7×7 k-mesh, 15×15×15 k-mesh for the density of states): 31 s on 16 vCPUs (AMD EPYC)."]}}